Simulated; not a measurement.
{"formula": "SrMgGe2O6", "space_group": "C2/c", "property": "Seebeck coefficient against doping and temperature", "of": {"carriers": "holes"}, "method": {"name": "Boltzmann equation at a constant relaxation time, on r²SCAN's bands with spin–orbit coupling", "program": "The DFT code and BoltzTraP2 26.3.1", "known_error": "In our only tests with gaps over 1 eV in r²SCAN, on three oxides and TiCoSb, whose gaps reach 2.2 eV, it fell short of all 14 measured coefficients, typically by a third."}, "notes": ["BoltzTraP2 interpolated the bands from 208 k-points that symmetry leaves distinct, and misses further points near the edges by about 2 meV.", "Each mass is that of one parabolic band with as many holes and the same conductivity or Seebeck coefficient.", "The values without an axis are for grains of all orientations side by side. In so low a symmetry the axes are the conductivity's principal ones, which are found anew at each doping and temperature.", "While one sign of carrier conducts, the coefficient depends on how the relaxation time changes with energy, and not on its length. The second set of values has scattering in proportion to the density of states, which in doped crystals missed measurements by more, nearly always falling short, and sometimes had the wrong sign.", "Doping only moves the Fermi level in the static crystal's bands, which is crude at 10²¹ per cm³. Phonon drag and polarons are left out, and whether the crystal can be so doped or so heated isn't calculated.", "The remaining notes are on the crystal's structure and ground state.", "The gap in r²SCAN is typically 20 to 30% too narrow, by our tests."], "caution": "Some of these results are doubtful; see the notes after them.", "values": {"net_doping_per_cm3": [1e+18, 1e+19, 1e+20, 1e+21], "seebeck_coefficient_microvolt_per_K": {"300 K": [777, 579, 380, 179], "600 K": [823, 625, 426, 227], "900 K": [853, 655, 457, 258]}, "seebeck_coefficient_with_scattering_by_density_of_states_microvolt_per_K": {"300 K": [766, 568, 370, 174], "600 K": [815, 616, 418, 218], "900 K": [843, 644, 446, 246]}, "seebeck_coefficient_by_axis_microvolt_per_K": {"best conducting": {"300 K": [773, 575, 376, 174], "600 K": [814, 616, 417, 217], "900 K": [840, 641, 443, 243]}, "second": {"300 K": [792, 594, 395, 193], "600 K": [837, 639, 440, 241], "900 K": [869, 670, 472, 273]}, "third": {"300 K": [782, 583, 385, 186], "600 K": [849, 651, 453, 256], "900 K": [892, 693, 495, 298]}}, "conductivity_over_relaxation_time_1e18_per_ohm_m_s": {"300 K": [0.0045, 0.045, 0.45, 4.3], "600 K": [0.0034, 0.034, 0.34, 3.2], "900 K": [0.0027, 0.027, 0.27, 2.6]}, "conductivity_over_relaxation_time_by_axis_1e18_per_ohm_m_s": {"best conducting": {"300 K": [0.0097, 0.097, 0.97, 9.1], "600 K": [0.007, 0.07, 0.69, 6.5], "900 K": [0.0052, 0.052, 0.52, 4.9]}, "second": {"300 K": [0.0023, 0.023, 0.23, 2.3], "600 K": [0.0019, 0.019, 0.19, 1.9], "900 K": [0.0016, 0.016, 0.16, 1.6]}, "third": {"300 K": [0.0016, 0.016, 0.16, 1.5], "600 K": [0.0013, 0.013, 0.13, 1.3], "900 K": [0.0012, 0.012, 0.12, 1.2]}}, "fermi_level_below_the_valence_band_top_eV": {"300 K": [-0.18, -0.12, -0.06, 0.01], "600 K": [-0.41, -0.29, -0.17, -0.04], "900 K": [-0.65, -0.47, -0.29, -0.11]}, "conductivity_mass_in_electron_masses": {"300 K": [6.2, 6.2, 6.2, 6.6], "600 K": [8.3, 8.3, 8.3, 8.7], "900 K": [10, 10, 11, 11]}, "seebeck_mass_in_electron_masses": {"300 K": [9.0, 9.0, 8.9, 8.0], "600 K": [6.4, 6.4, 6.4, 6.0], "900 K": [5.4, 5.4, 5.4, 5.2]}, "highest_power_factor_over_relaxation_time_1e10_W_per_m_K2_s": {"300 K": 14, "600 K": 17, "900 K": 17}, "doping_at_that_power_factor_per_cm3": {"300 K": 9e+20, "600 K": 1e+21, "900 K": 1e+21}, "seebeck_coefficient_at_that_power_factor_microvolt_per_K": {"300 K": 189, "600 K": 227, "900 K": 258}, "gap_of_these_bands_eV": 4.1}, "structure": {"cell": {"a": 10.225, "b": 9.265, "c": 5.49, "beta": 105.64}, "sites": [["Sr", "4e", 0, 0.1931, 0.25], ["Mg", "4e", 0, 0.5889, 0.25], ["Ge", "8f", 0.2191, 0.0969, 0.7906], ["O", "8f", 0.1065, 0.4176, 0.1294], ["O", "8f", 0.1426, 0.2599, 0.694], ["O", "8f", 0.1451, 0.0194, 0.0213]], "relaxed_in": "r²SCAN", "starting_structure": "a guess, made by putting other elements into another crystal's structure, and relaxing or resizing it with learned potentials"}, "ground_state": {"method": "r²SCAN", "program": "dft", "energy_above_hull_meV_per_atom": 0, "magnetic_order": "none"}, "notes_on_the_results": {"notes": ["The holes are so heavy that they may hop rather than move in bands, which the calculation assumes.", "The bands have a gap of 4.10 eV, against a gap of 4.10 eV without spin–orbit coupling.", "Within 0.3 eV of their top, the valence bands have maxima at the zone-boundary point k = (1, 0, 0) (one valley), at a point near k = (0.5, 0, 0.01) (2 valleys, 0.08 eV lower), at the zone-boundary point k = (0, 0, 0.5) (one valley, 0.13 eV lower), at the zone-boundary point k = (0.5, 0.5, 0) (2 valleys, 0.27 eV lower) and further off at other points. Here k is in the reciprocal axes of the conventional cell. Valleys with a barrier of under 15 meV between them count as one.", "The highest power factor is sought among the dopings of 10¹⁷ to 10²¹ per cm³ that give the coefficient the carriers' own sign, and leave the Fermi level within 0.5 eV of the gap. At 600 and 900 K it is still rising at one of those limits."]}, "run_times": {"this_property": ["r²SCAN+SOC single point with band energies, 3 runs (20 atoms, 40 k-points): from 20 s (bands at 51 k-points) to 1.9 min (bands at 151 k-points) on 16 vCPUs, summing to 2.5 min.", "BoltzTraP2, band interpolation and Boltzmann transport (20 atoms, 13 bands, 208 irreducible k-points): 7 s on 4 vCPUs (Intel Xeon).", "BoltzTraP2, band interpolation and search for valleys (20 atoms, 13 bands, 208 irreducible k-points): 3 s on 4 vCPUs (Intel Xeon).", "Together these used 41 vCPU-minutes."]}}